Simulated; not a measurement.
{"formula": "LaP5", "space_group": "P2_1/m", "property": "electric field gradients and quadrupole couplings", "method": {"name": "r²SCAN", "program": "dft", "known_error": "In our tests on 74 crystals, 83 quadrupole couplings of various elements lay typically 10% from the measured ones, and within 25% four times in five, though small ones can be far off."}, "notes": ["The gradients are for atoms at rest. Vzz is the tensor's principal value of largest size. A coupling is the size of eQVzz/h, for the isotope's tabulated quadrupole moment Q (Stone, IAEA, INDC(NDS)-0833, 2021). A site's number counts its element's sites in the structure's order.", "The remaining notes are on the crystal's structure and ground state.", "A crystal with this formula and space group has been made, but this one began from another, predicted structure, and needn't have the same arrangement of atoms."], "caution": "The crystal's structure or ground state is in some doubt; see the notes after the results.", "values": {"sites": {"La": {"Vzz_1e21_V_per_m2": 9.34, "asymmetry": 0.16, "Vzz_axis": "at 58° to its shortest bond (to P)", "isotope": "139La", "quadrupole_coupling_size_MHz": 46.5, "highest_NQR_line_MHz": 9.95}, "P1": {"Vzz_1e21_V_per_m2": -11.4, "asymmetry": 0.5}, "P2": {"Vzz_1e21_V_per_m2": -10.5, "asymmetry": 0.78}, "P3": {"Vzz_1e21_V_per_m2": -8.49, "asymmetry": 0.14}}}, "structure": {"cell": {"a": 5.065, "b": 9.698, "c": 5.564, "beta": 103.58}, "sites": [["La", "2e", 0.0239, 0.25, 0.3619], ["P", "2e", 0.3001, 0.25, 0.9193], ["P", "4f", 0.2983, 0.5355, 0.3953], ["P", "4f", 0.3837, 0.589, 0.0445]], "relaxed_in": "r²SCAN", "starting_structure": "a calculated one from the Alexandria database"}, "ground_state": {"method": "r²SCAN", "program": "dft", "energy_above_hull_meV_per_atom": 0, "magnetic_order": "none"}, "notes_on_the_results": {"notes": ["The remaining notes are on the crystal's structure and ground state.", "In r²SCAN, a gap as narrow as this crystal's is often half the real one, or less."]}, "run_times": {"this_property": ["r²SCAN single point with electric field gradients (12 atoms, 144 k-points): 19 s on 4 vCPUs (AMD EPYC)."]}}